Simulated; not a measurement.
{"formula": "SrNi3Zn9", "space_group": "C2/m", "property": "electric field gradients and quadrupole couplings", "method": {"name": "r²SCAN", "program": "our DFT code", "known_error": "In our tests on 74 crystals, 83 quadrupole couplings of various elements lay typically 10% from the measured ones, and within 25% four times in five, though small ones can be far off."}, "notes": ["The gradients are for atoms at rest. Vzz is the tensor's principal value of largest size. A coupling is the size of eQVzz/h, for the isotope's tabulated quadrupole moment Q (Stone, IAEA, INDC(NDS)-0833, 2021). A site's number counts its element's sites in the structure's order."], "caution": "Some of these results are doubtful; see the notes after them.", "values": {"sites": {"Sr": {"Vzz_1e21_V_per_m2": 5.92, "asymmetry": 0.26, "isotope": "87Sr", "quadrupole_coupling_size_MHz": 43.7, "highest_NQR_line_MHz": 7.23}, "Ni1": {"Vzz_1e21_V_per_m2": null}, "Ni2": {"Vzz_1e21_V_per_m2": -3.28, "asymmetry": 0.24, "isotope": "61Ni", "quadrupole_coupling_size_MHz": 12.9, "highest_NQR_line_MHz": 6.49}, "Zn1": {"Vzz_1e21_V_per_m2": -4.9, "asymmetry": 0.39, "Vzz_axis": "towards a neighbouring Ni", "isotope": "67Zn", "quadrupole_coupling_size_MHz": 14.5, "highest_NQR_line_MHz": 4.22}, "Zn2": {"Vzz_1e21_V_per_m2": -5.72, "asymmetry": 0.64, "Vzz_axis": "at 40° to its shortest bond (to Ni)", "isotope": "67Zn", "quadrupole_coupling_size_MHz": 16.9, "highest_NQR_line_MHz": 4.74}, "Zn3": {"Vzz_1e21_V_per_m2": -4.24, "asymmetry": 0.43, "Vzz_axis": "at 40° to its shortest bond (to Ni)", "isotope": "67Zn", "quadrupole_coupling_size_MHz": 12.5, "highest_NQR_line_MHz": 3.62}}}, "structure": {"cell": {"a": 4.951, "b": 12.487, "c": 6.673, "beta": 112.72}, "sites": [["Sr", "2a", 0, 0, 0], ["Ni", "2d", 0, 0.5, 0.5], ["Ni", "4e", 0.25, 0.25, 0], ["Zn", "2c", 0, 0, 0.5], ["Zn", "8j", 0.1122, 0.3809, 0.2279], ["Zn", "8j", 0.1868, 0.1776, 0.3409]], "relaxed_in": "r²SCAN", "starting_structure": "a calculated one from the Alexandria database"}, "ground_state": {"method": "r²SCAN", "program": "our DFT code", "energy_above_hull_meV_per_atom": 44, "magnetic_order": "none"}, "notes_on_the_results": {"notes": ["In 10²¹ V/m², Vzz comes out as −0.56 (asymmetry 0.11) at Ni1. That isn't given as a value, since it changes much with the k-points.", "The gradient at Ni2 is less sure than the known error says. In our repeats of gradients over 0.3 × 10²¹ V/m² that passed our other checks, our DFT code's and VASP's sizes differed by over a quarter at 17 of 48 sites of Ni and 12 of 44 of Ir, against 4% of all others.", "At Sr and Ni2, a coarser mesh of k-points may change the gradient by up to a quarter, or by 0.04 × 10²¹ V/m² where it is small."]}, "run_times": {"this_property": ["Our DFT code, r²SCAN single point with electric field gradients, 2 runs (13 atoms): 20 s (480 k-points) and 41 s (1,120 k-points) on 16 vCPUs (AMD EPYC)."]}}